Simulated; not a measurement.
{"property": "migration barrier of a dopant or an impurity", "host": "Cu", "host_structure": "fcc", "guest": "C", "defect": "interstitial C", "definition": "The highest point of the lowest path that was found on which the guest can travel without end in at least one direction, counted from the defect's lowest form (a form is a relaxed local minimum). As for diffusion in equilibrium, the path needn't pass through that form, though a guest that starts there has to get out of it first. The guest may take a host atom's site while that atom stays beside it (within 3.3 Å for the lowest form, unless the path has a lower one, and about 4.7 Å on the way). It leaves out the energy to form the defect, and any trapping at others.", "method": "Plane-wave PAW DFT in our DFT code, on the host's r²SCAN lattice, with the supercell fixed and all atoms free. Forms were relaxed from many starts and joined by climbing-image elastic bands, in r²SCAN at 420 eV, in 108 sites with 2×2×2 k-points. In all it took 7 relaxations and 5 bands in r²SCAN. r²SCAN's barrier is from single points on the deciding structures, at 520 eV with 4×4×4 k-points. It has no spin polarisation. There is no zero-point, thermal, spin–orbit or added dispersion term.", "known_errors": "r²SCAN missed 13 measured barriers of H, C, N and O in elemental metals by 0.18 eV on average (at worst 0.60 too high). No compound was checked. The search can miss a lower form or path. A second one, with other random starts and twice the effort, moved 3 of 97 barriers by over 0.1 eV. VASP, on the same structures, came within 0.02 eV of 18 r²SCAN barriers of closed-shell defects in hosts with a gap, on average, and 0.11 at worst.", "migration_barrier_eV": {"r2SCAN": 1.12}, "r2SCAN_barrier_is_for_travel": "in all three dimensions", "directions": {"about": "These are r²SCAN's as relaxed, and those by extent count from form A. Directions and planes are in the conventional cell, and stand for their equivalents, which together may span more dimensions than one path does. All but the lowest had a lighter search, and so are upper bounds.", "r2SCAN_barriers_by_extent_of_travel_eV": {"in all three dimensions": 1.01}}, "path": {"about": "Structures and energies here are r²SCAN's as relaxed, before the final single points, and energies count from form A. A letter stands for all of a form's copies by symmetry, and a hop may be taken either way. Up to five of the lowest forms are listed, with those on the path. Other atoms than those named may lie well off their sites.", "forms": {"A": {"r2SCAN_energy_eV": 0.0, "is": "C between the sites. Nearest to the guest are 6 Cu at 1.91 Å."}}, "hops": [{"hop": 1, "between": ["A", "A"], "largest_moves": "C by 2.5 Å", "r2SCAN_energies_along_it_eV": [0.0, 0.26, 0.87, 1.01, 0.92, 0.57, 0.16, 0.0], "is_the_highest": true}], "a_sequence_of_hops_that_repeats": [1], "at_the_highest_saddle": "Nearest to the guest are 2 Cu at 1.78 Å and 4 Cu at 2.08 Å."}, "r2SCAN_as_relaxed_by_sites_in_the_supercell_eV": {"108": 1.01}, "structures": {"about": "The cells are the host's r²SCAN ones. The atoms are those within 4.5 Å of the guest, in Å from it, as r²SCAN relaxed them. The saddle needn't lie beside the lowest form.", "space_group": "Fm-3m (225)", "conventional_cell_ang": [[3.577, 0.0, 0.0], [0.0, 3.577, 0.0], [0.0, 0.0, 3.577]], "supercell_ang": [[0.0, 0.0, 10.73], [10.73, 0.0, 0.0], [0.0, 10.73, 0.0]], "lowest_form": ["C 0.00 0.00 0.00", "Cu 0.00 0.00 -1.91", "Cu 0.00 1.91 0.00", "Cu -1.91 0.00 0.00", "Cu 1.91 0.00 0.00", "Cu 0.00 0.00 1.91", "Cu 0.00 -1.91 0.00", "Cu 1.81 1.81 -1.81", "Cu -1.81 1.81 -1.81", "Cu 1.81 1.81 1.81", "Cu 1.81 -1.81 -1.81", "Cu -1.81 -1.81 -1.81", "Cu -1.81 1.81 1.81", "Cu 1.81 -1.81 1.81", "Cu -1.81 -1.81 1.81", "Cu 3.60 1.81 0.00", "Cu 0.00 3.60 -1.81", "Cu 3.60 0.00 -1.81", "Cu 1.81 3.60 0.00", "Cu 0.00 1.81 -3.60", "Cu 1.81 0.00 -3.60", "Cu -1.81 3.60 0.00", "Cu 0.00 3.60 1.81", "Cu -1.81 0.00 -3.60", "Cu -3.60 1.81 0.00", "Cu 0.00 -1.81 -3.60", "Cu 3.60 0.00 1.81", "Cu 0.00 1.81 3.60", "Cu -3.60 0.00 -1.81", "Cu 3.60 -1.81 0.00", "Cu 1.81 0.00 3.60", "Cu 0.00 -3.60 -1.81", "Cu 1.81 -3.60 0.00", "Cu -1.81 0.00 3.60", "Cu -3.60 -1.81 0.00", "Cu 0.00 -1.81 3.60", "Cu -3.60 0.00 1.81", "Cu -1.81 -3.60 0.00", "Cu 0.00 -3.60 1.81"], "highest_saddle": ["C 0.00 0.00 0.00", "Cu 1.26 -1.26 0.00", "Cu -1.26 1.26 0.00", "Cu -0.87 -0.87 -1.67", "Cu -0.87 -0.87 1.67", "Cu 0.87 0.87 -1.67", "Cu 0.87 0.87 1.67", "Cu -0.89 -2.75 0.00", "Cu -2.75 -0.89 0.00", "Cu 0.89 2.75 0.00", "Cu 2.75 0.89 0.00", "Cu 0.93 -2.76 -1.85", "Cu 0.93 -2.76 1.85", "Cu -2.76 0.93 -1.85", "Cu -2.76 0.93 1.85", "Cu 2.76 -0.93 -1.85", "Cu -0.93 2.76 -1.85", "Cu -0.93 2.76 1.85", "Cu 2.76 -0.93 1.85", "Cu 0.89 -0.89 -3.55", "Cu 0.89 -0.89 3.55", "Cu -0.89 0.89 3.55", "Cu -0.89 0.89 -3.55", "Cu 2.86 -2.86 0.00", "Cu -2.86 2.86 0.00", "Cu -2.67 -2.67 1.78", "Cu -2.67 -2.67 -1.78", "Cu 2.68 2.68 -1.78", "Cu 2.68 2.68 1.78"]}, "warnings_in_any_run_including_those_set_aside": {"cutoff_below_recommended": "The cutoff of 420 eV is below the recommended 500 eV."}, "run_times": ["a stretch of the search, which is many r²SCAN relaxations and elastic bands, in our DFT code (109 atoms): 5,649 s on 16 vCPUs (AMD EPYC).", "r²SCAN single point, at the higher cutoff and on the finer mesh, in our DFT code, 2 runs (109 atoms): 330 to 354 s each on 16 vCPUs (AMD EPYC)."]}